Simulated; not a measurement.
{"formula": "BaZnOSe", "space_group": "P6_3mc", "property": "orbital make-up of the electronic states", "method": {"name": "r²SCAN, with Löwdin's projections of the states", "program": "our DFT code", "known_error": "In our tests on 61 crystals, our DFT code and VASP agreed within 0.05 eV on a centre and 1 point on a share nine times in ten, but another choice of orbitals often changes a share by 10 to 60% of itself, and typically moves a centre by 0.1 eV, or by 0.3 for an early metal's d and 0.7 for a metal's p."}, "notes": ["Our DFT code projects the states on free atoms' orbitals, made orthogonal by Löwdin's method, and our own script averages over energy, so counts and shares are approximate.", "A shell's centre is the mean energy of the middle 80% of its filled states, over all its element's atoms, and its marks are the means around their 10% and 90% points. Its count includes its share of the bonds, so a formally empty shell has one too.", "What a shell has below the lowest energy that is counted, as in the 2s bands of N, O and F, is left out, so its count can be short.", "In our tests against measurement (in arXiv:1505.05245 and arXiv:2007.11150), r²SCAN put the d states of Zn and Cd 1.6 to 3.2 eV too high.", "Energies are from the valence-band top, and states are counted down to −12 eV, or −17 for Ba 5p and Zn 3d. A shell may have gaps between its marks, so its centre is a mean and needn't be a level. Weight in a distant band can pull a mark far out, and the centre too.", "The shares of the highest filled and the lowest empty state are means over any states that are degenerate with them. Those within 0.3 eV can differ, since a flatter band nearby can outweigh that state.", "The empty d shell of Ba is projected on for the shares, and not for the counts.", "The d shell of Ba is wide enough to take in part of the neighbours' states, so its weight in the filled states can be too high.", "These states are calculated without spin–orbit coupling, which would split Ba 5p and Se 4p.", "The remaining notes are on the crystal's structure and ground state.", "The gap in r²SCAN is typically 20 to 30% too narrow, by our tests."], "caution": "Some of these results are doubtful; see the notes after them.", "structure": {"cell": {"a": 4.165, "c": 12.258}, "sites": [["Ba", "2b", "1/3", "2/3", 0], ["Zn", "2a", 0, 0, 0.2201], ["O", "2a", 0, 0, 0.0662], ["Se", "2b", "1/3", "2/3", 0.2908]], "relaxed_in": "r²SCAN", "starting_structure": "a calculated one, made by putting other elements into a structure from the Materials Project or the Crystallography Open Database and relaxing it with the learned potential PET-OMat"}, "values": {"filled_shells": {"Ba 5p": {"electrons_per_atom": 5.9, "centre_eV": -10.87, "lower_mark_eV": -11.4, "upper_mark_eV": -10.0}, "Zn 3d": {"electrons_per_atom": 10.0, "centre_eV": -5.58, "lower_mark_eV": -5.7, "upper_mark_eV": -5.0}, "O 2p": {"electrons_per_atom": 5.4, "centre_eV": -1.38, "lower_mark_eV": -4.2, "upper_mark_eV": -0.4}, "Se 4p": {"electrons_per_atom": 5.3, "centre_eV": -1.63, "lower_mark_eV": -4.2, "upper_mark_eV": -0.4}}, "shares_within_0.3_eV_of_the_valence_band_top_percent": {"Se 4p": 65, "O 2p": 24, "Zn 3d": 6, "Ba 5d": 2, "the rest": 3}, "shares_within_0.3_eV_of_the_conduction_band_bottom_percent": {"Se 4p": 7, "O 2p": 4, "Ba 5d": 2, "the rest": 87}, "shares_of_the_highest_filled_state_percent": {"Se 4p": 81, "O 2p": 10, "Zn 3d": 6, "Ba 5d": 1, "the rest": 2}, "shares_of_the_lowest_empty_state_percent": {"Se 4p": 4, "O 2p": 4, "the rest": 92}}, "ground_state": {"method": "r²SCAN", "program": "our DFT code", "energy_above_hull_meV_per_atom": 38, "magnetic_order": "none"}, "notes_on_the_results": {"notes": ["The highest energy at which Ba 5p holds most of the states is −10.47 eV, and the next band begins 4.65 eV above that.", "The rest of the states lies in shells that aren't named, such as most elements' outer s, or in no orbital, as between the atoms. At the conduction-band bottom it is so large that the named shells are a poor description. Most metals' empty p shells aren't projected on, so their neighbours' counts and shares take in part of that weight."]}, "run_times": {"this_property": ["Our DFT code, r²SCAN single point with density of states, 2 runs (8 atoms, 147 k-points, 1,125-point k-mesh for the density of states): 10 to 15 s each on 16 vCPUs (AMD EPYC).", "Of these, the runs added for the analysis of the shells (methods run: r²SCAN) used 2.7 vCPU-minutes.", "Of these, the runs added for the analysis of the band edges (methods run: r²SCAN) used 4.0 vCPU-minutes.", "A calculation may also rest on runs that weren't added for it."]}}